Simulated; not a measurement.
{"formula": "Rb2ICl", "space_group": "R-3m", "property": "relaxed structure and formation energy", "method": {"name": "r²SCAN+rVV10", "program": "dft"}, "notes": ["A learned potential took the relaxation's first steps, and DFT finished it. No distortion of lower symmetry was looked for, except any that an order of spins or orbitals brings, so the crystal may be unstable against one.", "The values with spin–orbit coupling rest on a further run, with no atom moved. All the others leave it out.", "The hull is built from a list of measured and predicted phases of these elements, in the same method. Most of those were relaxed by a learned potential and then loosely by DFT, which in a few left the potential's cell as it was.", "The formation energy is relative to bcc Rb, solid I₂ and Cl₂ molecules.", "Our list of phases has no other structure of this formula, so none was compared.", "The gap of a halide in r²SCAN+rVV10 is typically 25 to 35% too narrow, by our tests.", "With spin–orbit coupling a gap in r²SCAN+rVV10 is usually too narrow, so it needn't be nearer the real one than the gap without."], "structure": {"cell": {"a": 4.88, "c": 24.054}, "sites": [["Rb", "6c", 0, 0, 0.24], ["I", "3a", 0, 0, 0], ["Cl", "3b", 0, 0, 0.5]], "relaxed_in": "r²SCAN+rVV10", "before_relaxation": {"source": "a calculated one from the Alexandria database", "space_group": "R-3m", "cell": {"a": 4.982, "c": 24.857}, "sites": [["Rb", "6c", 0, 0, 0.2409], ["I", "3a", 0, 0, 0], ["Cl", "3b", 0, 0, 0.5]]}}, "values": {"formation_energy_eV_per_atom": -1.98, "energy_above_hull_meV_per_atom": 16, "cohesive_energy_eV_per_atom": 3.09, "band_gap_eV": 4.31, "gap_is_direct": true, "least_direct_gap_eV": 4.31, "density_g_per_cm3": 3.35, "volume_Å3_per_atom": 41.34, "magnetic_order": "none", "formation_energy_with_spin_orbit_eV_per_atom": -1.973, "band_gap_with_spin_orbit_eV": 4.0, "least_direct_gap_with_spin_orbit_eV": 4.0, "dimensions_of_bonding": 3, "is_polar": false, "nearest_neighbours_Å": {"Rb–Cl": 3.32, "Rb–I": 3.6}, "neighbours": {"Rb": "3 Cl at 3.32 Å and 3 I at 3.60 Å [RbCl₃I₃ octahedron, angles 85 to 94°]", "I": "6 Rb at 3.60 Å", "Cl": "6 Rb at 3.32 Å"}, "lowest_mixture_of_other_formulas": [{"formula": "RbCl", "space_group": "Pm-3m", "share_of_atoms": 0.5, "formation_energy_eV_per_atom": -2.282, "structure_is_from": "the Materials Project"}, {"formula": "RbI", "space_group": "Fm-3m", "share_of_atoms": 0.5, "formation_energy_eV_per_atom": -1.71, "structure_is_from": "the Materials Project"}], "energy_above_that_mixture_meV_per_atom": 16}, "notes_on_the_results": {"notes": ["The RbCl in the mixture lies 5 meV per atom below its usual form, which is in space group Fm-3m (COD 9009736).", "The relaxed crystal is itself among the listed phases, one from Alexandria.", "No moments survive from a start with parallel spins.", "The band gap is direct, at Γ."], "on_the_method": {"known_error": "On compounds with a large volume per atom in our tests, it missed measured formation enthalpies by 0.06 eV per atom and volumes by 1.7% on average. Its competing phases and elements may have used any of our builds. Put on one zero, their energies agreed within 0.13 meV per atom in nine of ten, but about one magnetic run in fifty ended in another state."}}, "run_times": {"relaxation_and_ground_state": ["The learned potential PET-MAD, first guess at the structure, which DFT may not use (4 atoms): 11 s on 4 vCPUs (Intel Xeon).", "r²SCAN+rVV10 single point, 2 runs (4 atoms): 4 s (32 k-points) and 5 s (64 k-points, spin-polarised) on 4 vCPUs (Intel Xeon).", "r²SCAN+rVV10 relaxation, 2 runs (4 atoms): 6 s (64 k-points, 6 steps) and 6 s (256 k-points, 2 steps) on 4 vCPUs (AMD EPYC).", "r²SCAN+rVV10 single point with band energies, 2 runs (4 atoms, 64 k-points): 5 s (bands at 7 k-points) and 7 s (bands at 48 k-points) on 4 vCPUs (Intel Xeon).", "r²SCAN+rVV10+SOC single point with band energies (4 atoms, 32 k-points, bands at 6 k-points): 4 s on 4 vCPUs (AMD EPYC).", "r²SCAN+rVV10+SOC single point with band energies (4 atoms, 32 k-points, with a search for the band edges over many further k-points): 4 s on 16 vCPUs (Intel Xeon).", "Together these used 4.3 vCPU-minutes."]}}